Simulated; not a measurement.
{"formula": "NiSi", "space_group": "Pnma", "property": "the elastic constants, and the bulk, shear and Young's moduli", "method": {"name": "small strains, starting from the crystal as relaxed in revTPSS", "program": "VASP 6.6.1", "run_in": "revTPSS", "as_run": ["VASP strained the relaxed crystal, in revTPSS."], "in_general": "The cell is strained slightly along each independent direction, its atoms are relaxed, and the elastic constants are read from the stresses, in the ground state's own method and magnetic order. The moduli are Hill's means for a dense polycrystal at 0 K. They say how a perfect crystal gives at first, and nothing of when it yields or breaks. Our DFT code, VASP or ABINIT gives the forces and stresses, and our own scripts fit the constants to them. Outside our DFT code they also relax the atoms, and they correct VASP's stress for its cutoff."}, "notes": ["VASP strained the relaxed crystal, in revTPSS."], "caution": "Some of these results are doubtful; see the notes after them.", "values": {"bulk_modulus_in_GPa": 191, "shear_modulus_in_GPa": 84, "Young's_modulus_in_GPa": 219}, "structure": {"cell": {"a": 5.101, "b": 3.348, "c": 5.484}, "sites": [["Ni", "4c", 0.0107, 0.25, 0.1848], ["Si", "4c", 0.1764, 0.25, 0.5875]], "relaxed_in": "revTPSS", "starting_structure": "a measured one from the Crystallography Open Database"}, "notes_on_the_results": {"notes": ["Elastic constants in GPa (atoms relaxed under strains of about 2%, x along a and y in the plane of a and b): C₁₁ = 297, C₁₂ = 192, C₁₃ = 104, C₂₂ = 248, C₂₃ = 180, C₃₃ = 253, C₄₄ = 126, C₅₅ = 145, C₆₆ = 150.", "A polycrystal, by Hill's mean: bulk modulus 191 GPa, shear modulus 83.8 GPa, Young's modulus 219 GPa, Poisson's ratio 0.31. The crystal is so anisotropic that the mean is only a rough guide, since Reuss's and Voigt's bounds put the shear modulus between 62.0 and 106 GPa."]}, "run_times": {"this_calculation": ["The learned potential PET-OMat, finite-difference Hessian to precondition DFT's relaxation, 6 runs (8 atoms): 8 to 15 s each on 4 vCPUs, summing to 64 s.", "VASP, revTPSS relaxation in a fixed cell for the elastic constants, 6 runs (8 atoms, 3,380 k-points): from 27 min (4 steps) to 54 min (6 steps) on 32 vCPUs (AMD EPYC), summing to 4.0 h.", "Together these used 128 vCPU-hours."]}}